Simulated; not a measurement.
{"formula": "Fe6NiIr", "space_group": "Cmmm", "property": "electric field gradients and quadrupole couplings", "method": {"name": "r²SCAN", "program": "our DFT code", "known_error": "These runs use our DFT code's usual PAW data, as the ground state did."}, "notes": ["The gradients are for atoms at rest. Vzz is the tensor's principal value of largest size. A coupling is the size of eQVzz/h, for the isotope's tabulated quadrupole moment Q (Stone, IAEA, INDC(NDS)-0833, 2021). A site's number counts its element's sites in the structure's order.", "Spin–orbit coupling is left out, which can move the gradients at and beside Ir. In our tests it moved some heavy elements' by next to nothing, and Bi's in Bi₂Se₃ by over half.", "The gradients are those of the magnetic state, whose order, uneven filling of the orbitals or slight distortion can give a site a gradient or an asymmetry that the structure's symmetry forbids. Where it makes a site's atoms differ, the largest is given. An NQR line leaves out the hyperfine field of that order, which would split it.", "The remaining notes are on the crystal's structure and ground state.", "r²SCAN puts the magnetic metals Cr, Fe and Co too low in energy beside many of their compounds, so one that has been made can seem unstable, most of all where that element is among its competing phases.", "The magnetic orders were compared without spin–orbit coupling, which is strong on Ir, and can change which is lowest.", "r²SCAN can give a metal moments that are too large, or that the real one lacks, and can choose the wrong order."], "caution": "Some of these results are doubtful; see the notes after them.", "values": {"sites": {"Fe1": {"Vzz_1e21_V_per_m2": 4.14, "asymmetry": 0.01}, "Fe2": {"Vzz_1e21_V_per_m2": 2.13, "asymmetry": 0.99}, "Fe3": {"Vzz_1e21_V_per_m2": -1.84, "asymmetry": 0.03}, "Ni": {"Vzz_1e21_V_per_m2": 0.67, "asymmetry": 0.05, "isotope": "61Ni", "quadrupole_coupling_size_MHz": 2.61, "highest_NQR_line_MHz": 1.31}, "Ir": {"Vzz_1e21_V_per_m2": 11.8, "asymmetry": 0.28, "Vzz_axis": "along a", "isotope": "191Ir", "quadrupole_coupling_size_MHz": 232, "highest_NQR_line_MHz": 118}}}, "structure": {"cell": {"a": 5.753, "b": 8.255, "c": 4.113}, "sites": [["Fe", "4e", 0.25, 0.25, 0], ["Fe", "4h", 0.2433, 0, 0.5], ["Fe", "4j", 0, 0.2495, 0.5], ["Ni", "2a", 0, 0, 0], ["Ir", "2b", 0.5, 0, 0]], "relaxed_in": "r²SCAN", "starting_structure": "a calculated one from the Alexandria database"}, "ground_state": {"method": "r²SCAN", "program": "our DFT code", "energy_above_hull_meV_per_atom": 21, "magnetic_order": "ferromagnetic"}, "notes_on_the_results": {"notes": ["By Löwdin's projections in our DFT code, Ir's d orbitals hold 8.17 electrons, and dxy + dx²−y² − (dxz + dyz)/2 − dz² is +0.02, with z along the axis of Vzz. These counts move charge from anions to cations, so they compare only between sites with like neighbours, and to about 0.03 electron. A positive imbalance makes Vzz more positive, but uneven p orbitals, which aren't counted, often outweigh it.", "The gradient at Ir is less sure than the known error says.", "The gradient at Ni is less sure than the known error says. In our repeats of gradients over 0.3 × 10²¹ V/m² that passed our other checks, our DFT code's and VASP's sizes differed by over a quarter at 17 of 48 sites of Ni, against 4% of the sites of most other elements.", "At Fe1, Fe2, Fe3 and Ni, a coarser mesh of k-points may change the gradient by up to a quarter, or by 0.04 × 10²¹ V/m² where it is small.", "Where the asymmetry is near 1, Vzz's sign and axis say little."]}, "run_times": {"this_property": ["Our DFT code, r²SCAN single point with electric field gradients (8 atoms, 3,920 k-points, spin-polarised): 69 s on 16 vCPUs (Intel Xeon).", "Our DFT code, r²SCAN single point with electric field gradients on a coarser k-mesh as a check (8 atoms, 1,936 k-points, spin-polarised): 51 s on 16 vCPUs (Intel Xeon).", "Our DFT code, r²SCAN single point (8 atoms, 864 k-points, spin-polarised): 35 s on 16 vCPUs (AMD EPYC).", "Together these used 41 vCPU-minutes."]}}